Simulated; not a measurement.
{"formula": "BiGaSnO5", "space_group": "C2/c", "property": "large polarons", "method": {"name": "r²SCAN, by Fröhlich's model and Feynman's solution of it, from the band masses, the Born charges and the vibrations at Γ", "program": "dft", "known_error": "In our tests on six simple semiconductors and halides, the electrons' coupling lay within 20% of the value that follows from measurements in five (listed by Devreese, arXiv:cond-mat/0004497) and was half of it in CuCl (whose measured phonon we took from memory), and holes, edges of d or f bands and compounds of Pb, Bi or Po weren't tested."}, "notes": ["The values leave out spin–orbit coupling.", "The remaining notes are on the crystal's structure and ground state.", "With spin–orbit coupling a gap in r²SCAN is usually too narrow, so it needn't be nearer the real one than the gap without."], "caution": "Some of these results are doubtful; see the notes after them.", "structure": {"cell": {"a": 6.805, "b": 9.292, "c": 7.356, "beta": 113.64}, "sites": [["Bi", "4e", 0, 0.3271, 0.25], ["Ga", "4e", 0, 0.6787, 0.25], ["Sn", "4a", 0, 0, 0], ["O", "4e", 0, 0.086, 0.25], ["O", "8f", 0.111, 0.2085, 0.6067], ["O", "8f", 0.1865, 0.4462, 0.9302]], "relaxed_in": "r²SCAN", "starting_structure": "a calculated one from the Alexandria database"}, "values": {"electron_frohlich_coupling": null, "electron_polaron_binding_meV": null, "electron_polaron_mass_m_e": null, "hole_frohlich_coupling": null, "hole_polaron_binding_meV": null, "hole_polaron_mass_m_e": null, "mean_longitudinal_polar_phonon_meV": null}, "ground_state": {"method": "r²SCAN", "program": "dft", "energy_above_hull_meV_per_atom": 61, "magnetic_order": "none"}, "notes_on_the_results": {"notes": ["A vibration at Γ is imaginary, at 97i cm⁻¹, so the crystal would distort. That vibration's kinetic energy is 47% Bi and 35% O. The model can't be solved with that vibration. ε∞, which doesn't depend on the vibrations, is 4.79.", "The remaining notes are on the crystal's structure and ground state.", "Without spin–orbit coupling, a wide gap in r²SCAN of an oxide of Bi is typically within about 10% of the measured edge of absorption."]}, "run_times": {"this_property": ["r²SCAN DFPT Γ-point phonons, permittivity and Born charges with their ground state (16 atoms, 84 k-points, further k-points of its own for the field's response): 2.2 min on 16 vCPUs (Intel Xeon).", "r²SCAN single point with band energies (16 atoms, 45 k-points, bands at 105 k-points): 14 s on 16 vCPUs (Intel Xeon).", "Together these used 39 vCPU-minutes."]}}